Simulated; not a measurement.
{"formula": "MgS", "space_group": "P6_3mc", "property": "phonon spectrum", "method": {"name": "harmonic phonons by finite displacements in r²SCAN", "program": "The DFT code for the forces and phonopy 4.13 for the dynamical matrices, with our own scripts for the force constants, their interpolation and the sums", "known_error": "In our tests of r²SCAN on insulators without moments, the highest optical frequency at Γ, without any longitudinal shift, was typically 1.3% from the measured one (91 crystals) and the entropy at 298 K 1.2% (62), with nine in ten within about 6 and 4%, but one soft polar mode was 30% too low. Those tests had phonopy's usual interpolation, and not this one, which hasn't been tested against measurement. It's least sure for the softest sound waves, which it can make too stiff or too soft, and so for the displacements, above all in layers, chains or molecules."}, "notes": ["The force constants are from frozen waves at 4 distinct wavevectors, on a superlattice that is at least 8 Å across.", "The LO–TO splitting is from Born charges and ε∞ found by perturbation theory with r²SCAN.", "The optical frequencies at Γ are without the shift of the longitudinal modes.", "On a superlattice under 10 Å across the displacements may be off by 5% or more, since it has few of the long waves on which they rest.", "The sums over the modes are given whether or not the crystal survives to each temperature, and leave out anharmonicity and thermal expansion.", "An instability between the calculated wavevectors could be missed, as could a weak one to a uniform strain.", "The Debye temperature is that of a Debye spectrum with the same mean frequency, and can lie far from the usual one, which rests on the sound waves.", "The remaining notes are on the crystal's structure and ground state.", "The gap in r²SCAN is typically 20 to 30% too narrow, by our tests."], "structure": {"cell": {"a": 4.011, "c": 19.543}, "sites": [["Mg", "2a", 0, 0, 0], ["Mg", "2b", "1/3", "2/3", 0.166], ["Mg", "2b", "1/3", "2/3", 0.833], ["S", "2a", 0, 0, 0.1253], ["S", "2b", "1/3", "2/3", 0.2916], ["S", "2b", "1/3", "2/3", 0.9586]], "relaxed_in": "r²SCAN", "starting_structure": "a calculated one from the Alexandria database"}, "values": {"has_imaginary_modes": false, "highest_frequency_cm-1": 434, "optical_frequencies_at_gamma_cm-1": [47, 47, 48, 48, 78, 78, 80, 80, 89, 89, 116, 118, 217, 221, 280, 332, 333, 333, 333, 333, 334, 334, 334, 334, 337, 337, 338, 338, 339, 377, 381, 416, 419], "highest_longitudinal_frequency_at_gamma_cm-1": 434, "frequencies_at_zone_boundary_cm-1": {"A": [25, 25, 25, 25, 60, 60, 66, 66, 66, 66, 87, 87, 87, 87, 171, 171, 260, 260, 333, 333, 333, 333, 334, 334, 334, 334, 338, 338, 338, 338, 354, 354, 401, 401, 428, 428], "M": [87, 99, 102, 104, 110, 124, 124, 128, 131, 131, 153, 162, 246, 258, 271, 274, 280, 289, 328, 330, 330, 330, 330, 331, 331, 331, 333, 333, 334, 334, 342, 343, 348, 348, 352, 355], "L": [92, 92, 101, 101, 115, 115, 130, 130, 138, 138, 152, 152, 256, 256, 266, 266, 287, 287, 328, 328, 330, 330, 331, 331, 332, 332, 333, 333, 334, 334, 344, 344, 347, 347, 354, 354]}, "dispersion_cm-1": {"(ζ, 0, 0)": {"ζ = 0": [0, 0, 0, 47, 47, 48, 48, 78, 78, 80, 80, 89, 89, 116, 118, 217, 221, 281, 332, 333, 333, 333, 333, 334, 334, 334, 335, 337, 337, 338, 339, 377, 381, 416, 419, 434], "ζ = 1/4*": [63, 72, 81, 81, 82, 95, 106, 107, 116, 142, 146, 153, 173, 187, 189, 225, 227, 265, 321, 330, 330, 331, 331, 332, 333, 333, 336, 336, 337, 340, 342, 360, 363, 396, 397, 407], "ζ = 1/2": [87, 99, 102, 104, 110, 124, 124, 128, 131, 131, 153, 162, 246, 258, 271, 274, 280, 289, 328, 330, 330, 330, 330, 331, 331, 331, 333, 333, 334, 334, 342, 343, 348, 348, 352, 355]}, "(ζ, ζ, 0)": {"ζ = 0": [0, 0, 0, 47, 47, 48, 48, 78, 78, 80, 80, 89, 89, 116, 118, 217, 221, 281, 332, 333, 333, 333, 333, 334, 334, 334, 335, 337, 337, 338, 339, 377, 381, 416, 419, 434], "ζ = 1/3*": [104, 104, 112, 124, 131, 131, 172, 172, 179, 193, 197, 197, 250, 250, 258, 263, 264, 264, 313, 313, 314, 314, 315, 315, 332, 332, 333, 333, 336, 337, 344, 344, 346, 348, 352, 352], "ζ = 1/2": [87, 99, 102, 104, 110, 124, 124, 128, 131, 131, 153, 162, 246, 258, 271, 274, 280, 289, 328, 330, 330, 330, 330, 331, 331, 331, 333, 333, 334, 334, 342, 343, 348, 348, 352, 355]}, "(0, 0, ζ)": {"ζ = 0": [0, 0, 0, 47, 47, 48, 48, 78, 78, 80, 80, 89, 89, 116, 118, 217, 221, 281, 333, 333, 333, 333, 334, 334, 334, 334, 337, 337, 338, 338, 339, 377, 381, 416, 419, 431], "ζ = 1/4*": [13, 13, 30, 37, 37, 58, 58, 73, 73, 84, 84, 88, 88, 89, 145, 196, 241, 274, 333, 333, 333, 333, 334, 334, 334, 334, 337, 337, 338, 338, 344, 367, 391, 410, 423, 430], "ζ = 1/2": [25, 25, 25, 25, 60, 60, 66, 66, 66, 66, 87, 87, 87, 87, 171, 171, 260, 260, 333, 333, 333, 333, 334, 334, 334, 334, 338, 338, 338, 338, 354, 354, 401, 401, 428, 428]}}, "density_of_states": {"bin_width_cm-1": 25, "percent_of_modes": [0, 1, 2, 7, 9, 8, 6, 3, 2, 4, 7, 1, 4, 36, 6, 3, 2, 0]}, "mean_frequency_cm-1": 249, "mean_frequency_by_element_cm-1": {"Mg": 261, "S": 237}, "debye_temperature_of_the_mean_frequency_K": 478, "widest_gap_cm-1": 17, "branch_groups": [{"branches": 18, "range_cm-1": [0, 289], "kinetic_energy_percent": {"S": 59, "Mg": 41}}, {"branches": 18, "range_cm-1": [306, 434], "kinetic_energy_percent": {"Mg": 59, "S": 41}}], "zero_point_energy_meV_per_atom": 46.4, "vibrational_free_energy_meV_per_atom": {"50 K": 46, "100 K": 44, "200 K": 32, "298 K": 10, "600 K": -96, "1000 K": -295}, "vibrational_entropy_J_per_K_mol_atoms": {"50 K": 1.8, "100 K": 6.6, "200 K": 16.9, "298 K": 25.0, "600 K": 41.3, "1000 K": 53.7}, "isochoric_heat_capacity_J_per_K_mol_atoms": {"50 K": 4.0, "100 K": 10.6, "200 K": 18.8, "298 K": 21.8, "600 K": 24.1, "1000 K": 24.6}, "isochoric_specific_heat_at_298_K_J_per_g_K": 0.773, "mean_on_site_force_constant_N_per_m": {"Mg": 114, "S": 126}, "rms_displacement_along_one_axis_at_298_K_Å": {"Mg": 0.111, "S": 0.105}, "rms_displacement_along_one_axis_at_0_K_Å": {"Mg": 0.06, "S": 0.054}, "rms_displacement_by_axis_at_298_K_Å": {"Mg": {"c": 0.113, "perpendicular to c": 0.11}, "S": {"c": 0.106, "perpendicular to c": 0.105}}}, "measured": ["Measured on MgS (niningerite, Fm-3m): heat capacity 45.564 J/(mol K) (298 K).", "Measured on MgS (Fm-3m): heat capacity 45.6 J/(mol K), or 22.8 J/(K·mol of atoms) (298 K).", "Measured on MgS (Fm-3m): heat capacity 45.6 J/(mol K) (298 K).", "Measured on MgS (Fm-3m): highest zone-centre phonon 240 cm⁻¹ (infrared spectroscopy).", "Measured on MgS (Fm-3m): standard entropy 12.03 cal/(mol K) (298 K).", "Measured on MgS (Fm-3m): standard entropy 50.33 J/(mol K) (298.15 K).", "Measured on MgS (Fm-3m): standard entropy 50 J/(mol K) (298 K).", "Measured on MgS (NaCl type, Fm-3m): zone-centre LO phonon 430 cm⁻¹."], "ground_state": {"method": "r²SCAN", "program": "dft", "energy_above_hull_meV_per_atom": 29, "magnetic_order": "none"}, "notes_on_the_results": {"notes": ["For the interpolation, each force constant, apart from the dipoles' part, which is summed by Ewald's method, is shared among its pair's periodic images, with weights that fall as the seventh power of their distance, and the shares are then adjusted to meet Born and Huang's conditions of rotational invariance and zero stress. That leaves the modes at the superlattice's own wavevectors as they were calculated.", "The zone's boundary is listed only where a wave doubles the cell. The softest mode there has 57% of its kinetic energy on S and 43% on Mg, and moves the atoms mostly perpendicular to c.", "The dispersion's lines are in the reciprocal axes of the conventional cell, and run from Γ up to the wave that doubles the primitive cell. A point with * is interpolated, which is least sure for the lowest branches, and can make a real mode imaginary, or an imaginary one real. At ζ = 0 the longitudinal modes have their shift for that direction. On a superlattice under 10 Å across, a low mode with * can be off by half or more, as one was in our test of HfVGe.", "The remaining notes are on the crystal's structure and ground state.", "The crystal lies 29 meV per atom above another structure of this formula, a measured one (COD 9008672) in space group Fm-3m."]}, "run_times": {"this_property": ["r²SCAN single point, 13 runs (12 atoms, 72 k-points): 15 to 20 s each on 4 vCPUs (AMD EPYC), summing to 4.2 min.", "r²SCAN single point, 30 runs (24 atoms, 36 k-points): 10 to 16 s each on 16 vCPUs (AMD EPYC), summing to 5.6 min.", "r²SCAN DFPT permittivity and Born charges with their ground state (12 atoms, 72 k-points, further k-points of its own for the field's response): 13 s on 16 vCPUs (AMD EPYC).", "phonopy, phonon spectrum and thermal properties from given force constants (12 atoms): 2 s on 4 vCPUs (AMD EPYC).", "phonopy, phonon spectrum and thermal properties from given force constants (12 atoms): 8 s on 1 vCPU (Intel Xeon).", "phonopy, phonon density of states from given force constants (12 atoms): 3 s on 1 vCPU (Intel Xeon).", "phonopy, phonon dispersion from given force constants (12 atoms): 1 s on 1 vCPU (Intel Xeon).", "Together these used 1.8 vCPU-hours."]}}